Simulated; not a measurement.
{"material": "Ni on AlSb(110)", "family": "semiconductors under one contact", "design": {"semiconductor": "AlSb", "face": "(110)", "contact": "Ni"}, "name": "Ni on AlSb(110)", "semiconductor": "AlSb", "semiconductor_face": "(110)", "contact": "Ni", "contact_structure": "fcc", "contact_space_group": "Fm-3m", "spin": "collinear, started from parallel moments", "terminating_element": null, "segregated_element": null, "method": "Periodic cells of alternating semiconductor and contact, each with two interfaces and its own orientation of the contact, which takes the strain. The learned potential PET-MAD chose each cell's endings and arrangement. Our DFT code then relaxed all but the semiconductor's middle in r²SCAN (PAW, 480 eV). A barrier joins r²SCAN's Fermi level to the bulk's HSE06 band edges through the electrostatic potential in that middle, with spin–orbit coupling in the valence edge. It and the interface energy are means of the cell's two interfaces. The interface energy is against the bulk semiconductor and the strained contact, whose strain energy is r²SCAN's, at the chemical potentials given, which are in the middle of any range that is left free, and against the pure element for any added atoms. What any stress in that crystal adds to their difference is taken out. The comparison with measurements doesn't test that strain energy. The interface energy with no reservoir has each cell at the potentials that favour it least, of those that the two crystals allow. A relaxation has settled once its forces are under 0.12 eV/Å and the next step promises under 0.03 eV, or once they are under 0.35 eV/Å and two steps have gained under 0.03 eV.", "check_against_measurements": {"summary": "The calculated electron barriers were compared with 84 published values, for cleanly laid metals and a few silicides on 16 semiconductors, and their difference between two semiconductors under one contact was 0.42 eV off (root mean square), or 0.38 eV without two partly finished cases. Diamond, SiC, GaN and ZnO were then set aside, as their barriers had been 0.6 to 1.2 eV off in separate checks of changing the contact, and on the other eleven it was 0.30 eV off, against 0.58 eV for predicting none, with barriers that were 0.16 eV too low on average, and nearly 0.4 eV on ZnS, ZnTe and CdTe. The difference between two contacts on one III–V crystal was worse than predicting none, and so was that between two nitrides or other such compounds on Si or Ge. On Ge, counting a later comparison, six of the seven contacts that were calculated under 0.35 eV measure 0.49 to 0.60. The ordered alloys, InAs, GaSb, AlSb, AlP, BP, BAs, BeTe, CdSe, the polar faces of CdS, compound contacts on any of these but Si and Ge, hole barriers, interface energies and the effect of changing the face are unchecked.", "properties": {"electron barrier": {"bar": "missed, with an error in a change of 0.42 eV, against a bar of 0.40 and 1.50 for predicting no change, once two partly finished cases are counted", "least_change_taken_as_resolved": "0.45 eV"}}, "failed": {"a barrier's change between two contacts on one III–V crystal": "an error in a change of 0.22 eV, against a bar of 0.40 and 0.17 for predicting no change", "a barrier's change between two nitrides or other such compounds on Si or Ge": "an error in a change of 0.36 eV, against a bar of 0.40 and 0.26 for predicting no change"}}, "notes": ["every interface is clean and at 0 K; the search lets the outer 3 to 4 Å of each crystal mix, which for a reactive metal can take up most or all of the contact, as that may be only 11 Å thick", "the search is short and can miss the lowest arrangement, and the barriers have no image lowering or band bending", "the k-mesh is shifted to leave out the zone's centre, so states at a band's very edge aren't sampled; a negative barrier means that the Fermi level lies in the band, and its size is rough", "VASP supplied the band edges' small steps from the k-mesh to the true extrema, and the spin–orbit shift"], "caution": "Some of these results are doubtful; see the notes after them.", "electron_barrier_eV": 0.92, "hole_barrier_eV": 0.65, "hse06_band_gap_eV": 1.57, "interface_energy_J_per_m2": 0.28, "interface_energy_with_no_reservoir_J_per_m2": 0.35, "values_are": "means over the cells", "cells_without_a_result": 0, "barrier_standard_error_eV": 0.08, "barrier_standard_error_is": "from the 0.14 eV by which such a contact's cells usually scatter", "chemical_potentials_against_the_elements_eV": {"Al": -0.27, "Sb": -0.27, "Ni": 0.0}, "cells": [{"contact_face": "(100)", "contact_strains_percent": [2.6, -3.3], "area_angstrom2": 54.0, "formula": "Al25Ni66Sb23", "electron_barrier_eV": 1.03, "hole_barrier_eV": 0.55, "interface_energy_J_per_m2": 0.25, "rough_electron_barriers_at_the_semiconductors_upper_and_lower_faces_from_the_field_in_its_middle_eV": [0.9, 1.15], "depth_of_the_deepest_atom_whose_bonding_differs_from_the_bulks_angstrom": 4.6, "k_mesh": [4, 4, 1], "largest_force_eV_per_angstrom": 0.033, "relaxation_settled": true, "thickest_mixed_layer_angstrom": 2.3, "contact_atoms": 66, "contact_atoms_over_3.6_angstrom_from_the_semiconductors": 28, "structure_from_the_learned_potential": {"lattice_angstrom": [[4.37, 6.18, 0.0], [-4.37, 6.18, 0.0], [-4.135, -0.099, 36.264]], "species": ["Al", "Ni", "Ni", "Ni", "Ni", "Ni", "Ni", "Ni", "Ni", "Ni", "Al", "Ni", "Ni", "Al", "Al", "Ni", "Sb", "Ni", "Sb", "Al", "Sb", "Sb", "Sb", "Sb", "Al", "Al", "Al", "Al", "Sb", "Sb", "Al", "Al", "Sb", "Sb", "Al", "Al", "Sb", "Sb", "Al", "Al", "Sb", "Sb", "Al", "Al", "Sb", "Sb", "Al", "Al", "Sb", "Sb", "Sb", "Al", "Sb", "Al", "Sb", "Ni", "Sb", "Al", "Ni", "Al", "Sb", "Ni", "Ni", "Ni", "Ni", "Ni", "Ni", "Al", "Al", "Ni", "Ni", "Ni", "Ni", "Ni", "Ni", "Ni", "Ni", "Ni", "Ni", "Ni", "Ni", "Ni", "Ni", "Ni", "Ni", "Ni", "Ni", "Ni", "Ni", "Ni", "Ni", "Ni", "Ni", "Ni", "Ni", "Ni", "Ni", "Ni", "Ni", "Ni", "Ni", "Ni", "Ni", "Ni", "Ni", "Ni", "Ni", "Ni", "Ni", "Ni", "Ni", "Ni", "Ni", "Ni"], "cartesian_positions_angstrom": [[-0.005, 4.426, -14.036], [0.453, 1.04, -13.986], [1.417, 6.469, -13.997], [3.385, 5.12, -13.975], [-1.471, 2.501, -13.964], [-2.066, 5.658, -13.91], [-0.589, 7.738, -13.897], [1.934, 3.088, -13.905], [0.832, 9.808, -13.82], [3.153, 7.065, -12.359], [-2.308, 7.37, -12.237], [-0.298, 5.836, -12.118], [0.514, 11.573, -12.065], [1.964, 5.032, -12.076], [-1.867, 4.09, -12.048], [-1.006, 9.416, -11.89], [0.964, 7.927, -11.866], [0.422, 3.083, -11.891], [-0.058, 1.007, -10.292], [2.086, 3.024, -9.917], [-0.018, 4.787, -9.857], [0.4, 10.353, -9.819], [2.149, 7.898, -7.758], [-2.175, 7.742, -7.63], [4.284, 6.259, -7.598], [0.066, 6.283, -7.557], [-2.185, 9.27, -5.463], [-2.185, 3.09, -5.463], [0.0, 10.816, -5.463], [0.0, 4.635, -5.463], [0.0, 0.0, -3.278], [0.0, 6.18, -3.278], [-2.185, 7.725, -3.278], [2.185, 7.725, -3.278], [-2.185, 9.27, -1.092], [-2.185, 3.09, -1.092], [0.0, 10.816, -1.092], [0.0, 4.635, -1.092], [0.0, 0.0, 1.092], [0.0, 6.18, 1.092], [-2.185, 7.725, 1.092], [2.185, 7.725, 1.092], [2.185, 3.09, 3.278], [-2.185, 3.09, 3.278], [0.0, 10.816, 3.278], [0.0, 4.635, 3.278], [0.0, 0.0, 5.463], [0.0, 6.18, 5.463], [-2.185, 7.725, 5.463], [2.185, 7.725, 5.463], [0.17, 4.499, 7.418], [-2.134, 3.156, 7.575], [-0.082, 10.716, 7.651], [-2.182, 8.952, 7.929], [-1.067, 6.115, 9.579], [-2.704, 4.011, 9.745], [1.964, 7.441, 9.746], [-4.138, 6.098, 9.808], [-2.735, 8.029, 10.016], [-0.34, 3.22, 10.126], [-0.863, 9.001, 11.324], [-0.316, 1.349, 11.682], [0.479, 6.91, 11.756], [-0.901, 4.858, 11.776], [0.401, 10.934, 11.814], [2.054, 9.01, 11.819], [1.16, 3.518, 11.926], [2.543, 5.629, 11.99], [-2.551, 6.594, 12.057], [-0.592, 3.213, 13.587], [0.841, 5.274, 13.605], [2.331, 7.384, 13.605], [0.424, 8.782, 13.61], [-2.455, 4.664, 13.656], [-1.476, 10.158, 13.654], [-0.978, 6.741, 13.715], [-2.966, 8.14, 13.73], [-0.033, 12.279, 13.721], [-0.322, 1.583, 15.394], [1.153, 3.651, 15.39], [-0.793, 4.977, 15.391], [-2.706, 6.393, 15.401], [2.596, 5.684, 15.365], [0.695, 7.069, 15.389], [-1.246, 8.457, 15.403], [2.115, 9.12, 15.377], [0.197, 10.507, 15.378], [-0.55, 3.291, 17.114], [0.918, 5.35, 17.109], [-1.018, 6.724, 17.109], [-2.968, 8.103, 17.105], [2.374, 7.407, 17.114], [0.438, 8.791, 17.125], [-1.507, 10.166, 17.117], [-2.488, 4.667, 17.122], [-0.058, 12.219, 17.107], [-0.772, 5.015, 18.834], [0.676, 7.057, 18.838], [-1.27, 8.439, 18.836], [1.141, 3.625, 18.832], [2.14, 9.125, 18.842], [0.191, 10.511, 18.845], [2.61, 5.697, 18.839], [-2.723, 6.394, 18.842], [-0.297, 1.579, 18.838], [-1.023, 6.744, 20.57], [0.452, 8.792, 20.547], [-1.546, 10.149, 20.537], [0.911, 5.337, 20.582], [-2.446, 4.675, 20.539], [-0.071, 12.22, 20.561], [2.371, 7.399, 20.581], [-2.967, 8.114, 20.587], [-0.545, 3.259, 20.601]]}, "structure_relaxed_in_r2scan": {"lattice_angstrom": [[4.37, 6.18, 0.0], [-4.37, 6.18, 0.0], [-4.136, -0.12, 36.346]], "species": ["Al", "Ni", "Ni", "Ni", "Ni", "Ni", "Ni", "Ni", "Ni", "Ni", "Al", "Ni", "Ni", "Al", "Al", "Ni", "Sb", "Ni", "Sb", "Al", "Sb", "Sb", "Sb", "Sb", "Al", "Al", "Al", "Al", "Sb", "Sb", "Al", "Al", "Sb", "Sb", "Al", "Al", "Sb", "Sb", "Al", "Al", "Sb", "Sb", "Al", "Al", "Sb", "Sb", "Al", "Al", "Sb", "Sb", "Sb", "Al", "Sb", "Al", "Sb", "Ni", "Sb", "Al", "Ni", "Al", "Sb", "Ni", "Ni", "Ni", "Ni", "Ni", "Ni", "Al", "Al", "Ni", "Ni", "Ni", "Ni", "Ni", "Ni", "Ni", "Ni", "Ni", "Ni", "Ni", "Ni", "Ni", "Ni", "Ni", "Ni", "Ni", "Ni", "Ni", "Ni", "Ni", "Ni", "Ni", "Ni", "Ni", "Ni", "Ni", "Ni", "Ni", "Ni", "Ni", "Ni", "Ni", "Ni", "Ni", "Ni", "Ni", "Ni", "Ni", "Ni", "Ni", "Ni", "Ni", "Ni", "Ni"], "cartesian_positions_angstrom": [[0.0, 4.449, -14.016], [0.449, 1.05, -13.999], [1.416, 6.492, -14.01], [3.379, 5.131, -14.016], [-1.472, 2.512, -13.988], [-2.065, 5.685, -13.92], [-0.596, 7.756, -13.912], [1.934, 3.088, -13.918], [0.819, 9.825, -13.832], [3.156, 7.101, -12.349], [-2.31, 7.364, -12.205], [-0.286, 5.859, -12.102], [0.486, 11.614, -12.078], [1.975, 5.048, -12.071], [-1.879, 4.114, -12.024], [-1.021, 9.4, -11.888], [0.969, 7.938, -11.844], [0.414, 3.094, -11.902], [-0.071, 1.009, -10.276], [2.08, 3.053, -9.908], [-0.051, 4.763, -9.842], [0.428, 10.354, -9.829], [2.171, 7.865, -7.744], [-2.183, 7.742, -7.631], [4.294, 6.23, -7.6], [0.061, 6.288, -7.564], [-2.185, 9.27, -5.463], [-2.185, 3.09, -5.463], [0.0, 10.816, -5.463], [0.0, 4.635, -5.463], [0.0, 0.0, -3.278], [0.0, 6.18, -3.278], [-2.185, 7.725, -3.278], [2.185, 7.725, -3.278], [-2.185, 9.27, -1.092], [-2.185, 3.09, -1.092], [0.0, 10.816, -1.092], [0.0, 4.635, -1.092], [0.0, 0.0, 1.092], [0.0, 6.18, 1.092], [-2.185, 7.725, 1.092], [2.185, 7.725, 1.092], [2.185, 3.09, 3.278], [-2.185, 3.09, 3.278], [0.0, 10.816, 3.278], [0.0, 4.635, 3.278], [0.0, 0.0, 5.463], [0.0, 6.18, 5.463], [-2.185, 7.725, 5.463], [2.185, 7.725, 5.463], [0.174, 4.478, 7.378], [-2.115, 3.127, 7.579], [-0.053, 10.709, 7.643], [-2.181, 8.972, 7.915], [-1.024, 6.099, 9.573], [-2.714, 4.004, 9.722], [1.988, 7.389, 9.702], [-4.135, 6.118, 9.781], [-2.734, 8.051, 9.991], [-0.36, 3.187, 10.112], [-0.838, 9.023, 11.284], [-0.318, 1.345, 11.684], [0.482, 6.91, 11.75], [-0.913, 4.834, 11.762], [0.411, 10.958, 11.786], [2.031, 9.007, 11.813], [1.161, 3.509, 11.915], [2.535, 5.613, 11.941], [-2.524, 6.611, 11.999], [-0.59, 3.214, 13.593], [0.842, 5.264, 13.616], [2.334, 7.371, 13.603], [0.421, 8.77, 13.626], [-2.461, 4.662, 13.659], [-1.478, 10.154, 13.652], [-0.986, 6.73, 13.716], [-2.97, 8.114, 13.729], [-0.032, 12.266, 13.711], [-0.325, 1.57, 15.398], [1.15, 3.642, 15.388], [-0.793, 4.974, 15.405], [-2.71, 6.382, 15.407], [2.598, 5.682, 15.376], [0.694, 7.061, 15.388], [-1.254, 8.439, 15.404], [2.12, 9.116, 15.379], [0.192, 10.494, 15.376], [-0.543, 3.288, 17.135], [0.92, 5.349, 17.13], [-1.024, 6.711, 17.136], [-2.972, 8.094, 17.125], [2.378, 7.414, 17.13], [0.432, 8.778, 17.143], [-1.513, 10.154, 17.129], [-2.491, 4.65, 17.139], [-0.062, 12.209, 17.128], [-0.771, 5.01, 18.877], [0.678, 7.051, 18.879], [-1.274, 8.429, 18.881], [1.143, 3.624, 18.877], [2.136, 9.113, 18.89], [0.185, 10.502, 18.88], [2.609, 5.696, 18.881], [-2.73, 6.382, 18.885], [-0.287, 1.585, 18.886], [-1.031, 6.734, 20.623], [0.447, 8.784, 20.604], [-1.545, 10.15, 20.598], [0.92, 5.341, 20.636], [-2.455, 4.666, 20.59], [-0.073, 12.212, 20.614], [2.373, 7.396, 20.638], [-2.964, 8.115, 20.65], [-0.545, 3.257, 20.657]]}}, {"contact_face": "(110)", "contact_strains_percent": [2.6, 2.6], "area_angstrom2": 54.0, "formula": "Al28Ni65Sb26", "electron_barrier_eV": 0.77, "hole_barrier_eV": 0.81, "interface_energy_J_per_m2": 0.25, "rough_electron_barriers_at_the_semiconductors_upper_and_lower_faces_from_the_field_in_its_middle_eV": [0.68, 0.85], "k_mesh": [4, 4, 1], "largest_force_eV_per_angstrom": 0.025, "relaxation_settled": true, "thickest_mixed_layer_angstrom": 1.6, "contact_atoms": 65, "contact_atoms_over_3.6_angstrom_from_the_semiconductors": 33, "structure_from_the_learned_potential": {"lattice_angstrom": [[4.37, 6.18, 0.0], [-4.37, 6.18, 0.0], [-3.012, -1.298, 40.307]], "species": ["Ni", "Ni", "Ni", "Ni", "Ni", "Ni", "Ni", "Ni", "Ni", "Ni", "Ni", "Ni", "Al", "Al", "Ni", "Ni", "Sb", "Sb", "Ni", "Ni", "Ni", "Al", "Al", "Sb", "Sb", "Sb", "Sb", "Al", "Al", "Al", "Al", "Sb", "Sb", "Al", "Al", "Sb", "Sb", "Al", "Al", "Sb", "Sb", "Al", "Al", "Sb", "Sb", "Al", "Al", "Sb", "Sb", "Al", "Al", "Sb", "Sb", "Al", "Al", "Sb", "Sb", "Sb", "Al", "Al", "Sb", "Al", "Sb", "Al", "Sb", "Sb", "Sb", "Ni", "Al", "Al", "Al", "Ni", "Ni", "Ni", "Ni", "Ni", "Al", "Ni", "Ni", "Ni", "Ni", "Ni", "Ni", "Ni", "Ni", "Ni", "Ni", "Ni", "Ni", "Ni", "Ni", "Ni", "Ni", "Ni", "Ni", "Ni", "Ni", "Ni", "Ni", "Ni", "Ni", "Ni", "Ni", "Ni", "Ni", "Ni", "Ni", "Ni", "Ni", "Ni", "Ni", "Ni", "Ni", "Ni", "Ni", "Ni", "Ni", "Ni", "Ni"], "cartesian_positions_angstrom": [[0.574, 6.05, -17.228], [-2.351, 8.114, -17.152], [-3.784, 6.073, -17.142], [-0.88, 10.214, -17.13], [-0.851, 3.977, -17.121], [2.013, 8.119, -17.106], [2.772, 6.084, -15.958], [-0.21, 8.155, -15.93], [-1.615, 6.018, -15.938], [1.315, 10.19, -15.909], [-0.157, 1.934, -15.887], [1.365, 3.986, -15.834], [0.608, 6.198, -14.935], [-2.4, 7.92, -14.743], [-3.834, 6.004, -14.699], [1.987, 8.164, -14.632], [-0.921, 4.0, -14.391], [-0.754, 10.137, -14.363], [2.528, 6.035, -13.506], [-0.1, 1.749, -13.394], [-0.211, 7.852, -13.381], [0.33, 5.762, -12.272], [0.066, 12.083, -12.152], [2.042, 8.015, -12.054], [-2.259, 7.645, -11.931], [0.019, 4.642, -9.858], [-0.038, 10.789, -9.828], [2.161, 3.064, -9.784], [-2.188, 3.167, -9.728], [0.006, 6.182, -7.651], [0.009, 12.351, -7.647], [2.199, 7.709, -7.641], [-2.181, 7.703, -7.627], [-2.185, 9.27, -5.463], [-2.185, 3.09, -5.463], [0.0, 10.816, -5.463], [0.0, 4.635, -5.463], [0.0, 0.0, -3.278], [0.0, 6.18, -3.278], [-2.185, 7.725, -3.278], [2.185, 7.725, -3.278], [-2.185, 9.27, -1.092], [-2.185, 3.09, -1.092], [0.0, 10.816, -1.092], [0.0, 4.635, -1.092], [0.0, 0.0, 1.092], [0.0, 6.18, 1.092], [-2.185, 7.725, 1.092], [2.185, 7.725, 1.092], [2.185, 3.09, 3.278], [-2.185, 3.09, 3.278], [0.0, 10.816, 3.278], [0.0, 4.635, 3.278], [0.0, 0.0, 5.463], [0.0, 6.18, 5.463], [-2.185, 7.725, 5.463], [2.185, 7.725, 5.463], [-0.007, 10.746, 7.586], [2.133, 3.096, 7.632], [-2.169, 3.102, 7.633], [-0.003, 4.67, 7.692], [4.348, 6.191, 9.646], [-2.166, 7.724, 9.842], [0.056, 6.271, 9.854], [2.245, 7.784, 9.865], [-0.218, 10.914, 11.95], [-0.157, 4.614, 11.995], [1.133, 6.788, 12.207], [-1.835, 8.941, 12.35], [2.541, 8.682, 12.433], [-3.297, 6.906, 12.456], [-2.379, 4.802, 13.398], [0.4, 8.904, 13.477], [1.95, 4.774, 13.48], [0.435, 2.682, 13.539], [3.37, 6.759, 13.552], [-0.893, 6.826, 13.687], [1.236, 6.862, 14.731], [-0.237, 4.754, 14.753], [-0.227, 10.93, 14.749], [-1.734, 8.89, 14.778], [-1.723, 2.707, 14.786], [-3.146, 6.826, 14.801], [-2.424, 4.767, 15.923], [1.937, 4.786, 15.94], [0.468, 8.886, 15.946], [0.477, 2.695, 15.98], [3.402, 6.828, 15.976], [-0.972, 6.827, 16.032], [-1.712, 2.707, 17.177], [-0.243, 4.76, 17.155], [-3.16, 6.823, 17.194], [1.211, 6.83, 17.154], [-1.712, 8.893, 17.182], [-0.245, 10.942, 17.142], [-2.432, 4.765, 18.337], [-0.976, 6.826, 18.409], [0.478, 2.705, 18.379], [0.476, 8.882, 18.362], [1.935, 4.769, 18.357], [3.39, 6.823, 18.367], [-3.167, 6.827, 19.579], [-1.706, 8.887, 19.582], [-0.247, 4.764, 19.559], [-0.25, 10.941, 19.549], [1.205, 6.824, 19.571], [-1.708, 2.702, 19.574], [0.476, 2.707, 20.778], [1.937, 4.764, 20.766], [-0.984, 6.825, 20.796], [3.386, 6.821, 20.758], [0.483, 8.881, 20.777], [-2.435, 4.764, 20.72], [-0.248, 4.77, 21.956], [1.198, 6.819, 21.985], [-1.701, 8.882, 21.985], [-1.699, 2.694, 21.984], [-0.249, 10.938, 21.95], [-3.176, 6.834, 21.973]]}, "structure_relaxed_in_r2scan": {"lattice_angstrom": [[4.37, 6.18, 0.0], [-4.37, 6.18, 0.0], [-3.014, -1.31, 40.383]], "species": ["Ni", "Ni", "Ni", "Ni", "Ni", "Ni", "Ni", "Ni", "Ni", "Ni", "Ni", "Ni", "Al", "Al", "Ni", "Ni", "Sb", "Sb", "Ni", "Ni", "Ni", "Al", "Al", "Sb", "Sb", "Sb", "Sb", "Al", "Al", "Al", "Al", "Sb", "Sb", "Al", "Al", "Sb", "Sb", "Al", "Al", "Sb", "Sb", "Al", "Al", "Sb", "Sb", "Al", "Al", "Sb", "Sb", "Al", "Al", "Sb", "Sb", "Al", "Al", "Sb", "Sb", "Sb", "Al", "Al", "Sb", "Al", "Sb", "Al", "Sb", "Sb", "Sb", "Ni", "Al", "Al", "Al", "Ni", "Ni", "Ni", "Ni", "Ni", "Al", "Ni", "Ni", "Ni", "Ni", "Ni", "Ni", "Ni", "Ni", "Ni", "Ni", "Ni", "Ni", "Ni", "Ni", "Ni", "Ni", "Ni", "Ni", "Ni", "Ni", "Ni", "Ni", "Ni", "Ni", "Ni", "Ni", "Ni", "Ni", "Ni", "Ni", "Ni", "Ni", "Ni", "Ni", "Ni", "Ni", "Ni", "Ni", "Ni", "Ni", "Ni", "Ni"], "cartesian_positions_angstrom": [[0.567, 6.064, -17.24], [-2.35, 8.127, -17.161], [-3.785, 6.085, -17.157], [-0.872, 10.232, -17.15], [-0.85, 3.991, -17.141], [2.021, 8.14, -17.127], [2.768, 6.101, -15.973], [-0.202, 8.164, -15.939], [-1.621, 6.025, -15.949], [1.313, 10.2, -15.935], [-0.153, 1.946, -15.893], [1.37, 4.005, -15.81], [0.599, 6.21, -14.916], [-2.393, 7.925, -14.705], [-3.846, 6.011, -14.705], [2.001, 8.155, -14.653], [-0.926, 4.02, -14.369], [-0.754, 10.13, -14.35], [2.507, 5.997, -13.48], [-0.11, 1.768, -13.384], [-0.199, 7.863, -13.354], [0.283, 5.764, -12.264], [0.096, 12.072, -12.172], [2.054, 7.967, -12.031], [-2.246, 7.606, -11.901], [0.008, 4.632, -9.852], [-0.03, 10.782, -9.835], [2.163, 3.066, -9.794], [-2.187, 3.128, -9.719], [0.0, 6.176, -7.662], [0.011, 12.344, -7.66], [2.195, 7.699, -7.614], [-2.184, 7.712, -7.624], [-2.185, 9.27, -5.463], [-2.185, 3.09, -5.463], [0.0, 10.816, -5.463], [0.0, 4.635, -5.463], [0.0, 0.0, -3.278], [0.0, 6.18, -3.278], [-2.185, 7.725, -3.278], [2.185, 7.725, -3.278], [-2.185, 9.27, -1.092], [-2.185, 3.09, -1.092], [0.0, 10.816, -1.092], [0.0, 4.635, -1.092], [0.0, 0.0, 1.092], [0.0, 6.18, 1.092], [-2.185, 7.725, 1.092], [2.185, 7.725, 1.092], [2.185, 3.09, 3.278], [-2.185, 3.09, 3.278], [0.0, 10.816, 3.278], [0.0, 4.635, 3.278], [0.0, 0.0, 5.463], [0.0, 6.18, 5.463], [-2.185, 7.725, 5.463], [2.185, 7.725, 5.463], [-0.002, 10.758, 7.571], [2.135, 3.112, 7.616], [-2.168, 3.103, 7.633], [-0.005, 4.684, 7.685], [4.354, 6.199, 9.64], [-2.16, 7.741, 9.814], [0.058, 6.269, 9.866], [2.245, 7.775, 9.839], [-0.243, 10.908, 11.911], [-0.184, 4.593, 11.968], [1.153, 6.751, 12.189], [-1.844, 8.932, 12.3], [2.528, 8.686, 12.388], [-3.302, 6.881, 12.454], [-2.386, 4.797, 13.363], [0.395, 8.901, 13.453], [1.953, 4.758, 13.458], [0.431, 2.678, 13.512], [3.358, 6.767, 13.536], [-0.885, 6.814, 13.627], [1.235, 6.844, 14.739], [-0.234, 4.754, 14.759], [-0.234, 10.928, 14.744], [-1.732, 8.898, 14.776], [-1.728, 2.701, 14.784], [-3.164, 6.824, 14.817], [-2.423, 4.76, 15.919], [1.94, 4.789, 15.938], [0.465, 8.881, 15.944], [0.471, 2.693, 15.982], [3.404, 6.83, 15.976], [-0.974, 6.83, 16.016], [-1.712, 2.713, 17.186], [-0.24, 4.761, 17.162], [-3.155, 6.826, 17.207], [1.217, 6.828, 17.163], [-1.714, 8.895, 17.188], [-0.24, 10.947, 17.152], [-2.427, 4.773, 18.363], [-0.971, 6.826, 18.417], [0.476, 2.712, 18.4], [0.48, 8.879, 18.383], [1.942, 4.77, 18.377], [3.393, 6.826, 18.395], [-3.162, 6.828, 19.603], [-1.706, 8.888, 19.596], [-0.245, 4.772, 19.584], [-0.249, 10.944, 19.575], [1.211, 6.828, 19.603], [-1.702, 2.705, 19.596], [0.48, 2.706, 20.813], [1.937, 4.766, 20.8], [-0.977, 6.83, 20.828], [3.391, 6.83, 20.807], [0.488, 8.889, 20.813], [-2.432, 4.76, 20.765], [-0.249, 4.773, 22.01], [1.201, 6.818, 22.037], [-1.694, 8.891, 22.024], [-1.697, 2.697, 22.044], [-0.246, 10.944, 22.0], [-3.17, 6.839, 22.02]]}}, {"contact_face": "(110)", "contact_strains_percent": [2.6, 2.6], "area_angstrom2": 81.0, "formula": "Al38Ni95Sb36", "electron_barrier_eV": 0.97, "hole_barrier_eV": 0.6, "interface_energy_J_per_m2": 0.32, "depth_of_the_deepest_atom_whose_bonding_differs_from_the_bulks_angstrom": 4.5, "k_mesh": [4, 4, 1], "largest_force_eV_per_angstrom": 0.051, "relaxation_settled": true, "thickest_mixed_layer_angstrom": 2.6, "contact_atoms": 95, "contact_atoms_over_3.6_angstrom_from_the_semiconductors": 43, "structure_from_the_learned_potential": {"lattice_angstrom": [[4.37, 6.18, 0.0], [-8.74, 6.18, 0.0], [0.948, -0.747, 37.42]], "species": ["Ni", "Ni", "Ni", "Ni", "Ni", "Ni", "Ni", "Ni", "Ni", "Ni", "Ni", "Ni", "Ni", "Ni", "Ni", "Ni", "Ni", "Ni", "Al", "Al", "Al", "Ni", "Ni", "Ni", "Ni", "Sb", "Sb", "Ni", "Ni", "Al", "Ni", "Sb", "Al", "Sb", "Sb", "Al", "Al", "Sb", "Al", "Sb", "Sb", "Sb", "Al", "Al", "Al", "Al", "Al", "Sb", "Sb", "Sb", "Al", "Al", "Al", "Sb", "Sb", "Sb", "Al", "Al", "Al", "Sb", "Sb", "Sb", "Al", "Al", "Al", "Sb", "Sb", "Sb", "Al", "Al", "Al", "Sb", "Sb", "Sb", "Al", "Al", "Al", "Sb", "Sb", "Sb", "Al", "Sb", "Al", "Al", "Sb", "Sb", "Sb", "Sb", "Al", "Sb", "Al", "Sb", "Ni", "Ni", "Ni", "Al", "Al", "Sb", "Ni", "Sb", "Ni", "Ni", "Ni", "Ni", "Al", "Al", "Ni", "Ni", "Ni", "Al", "Ni", "Ni", "Ni", "Ni", "Ni", "Ni", "Ni", "Ni", "Ni", "Ni", "Ni", "Ni", "Ni", "Ni", "Ni", "Ni", "Ni", "Ni", "Ni", "Ni", "Ni", "Ni", "Ni", "Ni", "Ni", "Ni", "Ni", "Ni", "Ni", "Ni", "Ni", "Ni", "Ni", "Ni", "Ni", "Ni", "Ni", "Ni", "Ni", "Ni", "Ni", "Ni", "Ni", "Ni", "Ni", "Ni", "Ni", "Ni", "Ni", "Ni", "Ni", "Ni", "Ni", "Ni", "Ni", "Ni", "Ni", "Ni", "Ni"], "cartesian_positions_angstrom": [[-3.06, 5.617, -15.168], [-2.1, 9.054, -15.139], [0.391, 8.364, -15.118], [1.847, 4.24, -15.066], [-0.607, 4.955, -15.07], [-7.872, 7.052, -15.039], [-1.562, 1.541, -15.041], [-4.497, 9.786, -15.012], [-5.46, 6.274, -15.016], [-1.388, 7.02, -13.964], [1.156, 6.278, -13.92], [-2.786, 11.122, -13.858], [-4.737, 4.122, -13.89], [3.513, 5.698, -13.818], [0.122, 2.961, -13.822], [-3.844, 7.698, -13.797], [-2.31, 3.591, -13.799], [-6.158, 8.416, -13.758], [-3.052, 5.64, -12.854], [-2.214, 9.111, -12.762], [1.802, 4.346, -12.641], [-0.636, 5.073, -12.609], [-4.559, 9.95, -12.549], [-5.374, 5.988, -12.497], [-1.536, 1.615, -12.499], [-7.805, 6.966, -12.412], [0.374, 8.063, -12.443], [-1.708, 7.091, -11.42], [0.205, 2.996, -11.301], [-2.131, 3.673, -11.277], [-2.59, 10.894, -11.213], [-4.347, 7.817, -11.22], [-1.095, 1.277, -10.187], [-4.539, 4.801, -10.162], [-0.217, 5.23, -10.088], [-2.022, 8.947, -9.948], [2.07, 3.047, -9.89], [-4.653, 11.042, -9.804], [-4.398, 6.14, -7.721], [-2.23, 1.635, -7.719], [-6.562, 7.725, -7.646], [-2.226, 7.724, -7.604], [-0.008, 6.243, -7.586], [-0.056, 0.087, -7.51], [-2.185, 9.27, -5.463], [-6.555, 9.27, -5.463], [-2.185, 3.09, -5.463], [-4.37, 4.635, -5.463], [-4.37, 10.816, -5.463], [0.0, 4.635, -5.463], [-4.37, 6.18, -3.278], [-4.37, 12.361, -3.278], [0.0, 6.18, -3.278], [-2.185, 7.725, -3.278], [-6.555, 7.725, -3.278], [2.185, 7.725, -3.278], [-2.185, 9.27, -1.092], [-6.555, 9.27, -1.092], [-2.185, 3.09, -1.092], [-4.37, 4.635, -1.092], [-4.37, 10.816, -1.092], [0.0, 4.635, -1.092], [-4.37, 6.18, 1.092], [-8.74, 6.18, 1.092], [0.0, 6.18, 1.092], [-2.185, 7.725, 1.092], [-6.555, 7.725, 1.092], [2.185, 7.725, 1.092], [-2.185, 9.27, 3.278], [-6.555, 9.27, 3.278], [-2.185, 3.09, 3.278], [-4.37, 4.635, 3.278], [-4.37, 10.816, 3.278], [0.0, 4.635, 3.278], [-4.37, 6.18, 5.463], [-8.74, 6.18, 5.463], [0.0, 6.18, 5.463], [-2.185, 7.725, 5.463], [-6.555, 7.725, 5.463], [2.185, 7.725, 5.463], [2.218, 3.269, 7.554], [-4.314, 4.549, 7.592], [-2.145, 3.054, 7.635], [-2.17, 9.251, 7.653], [-0.092, 4.744, 7.748], [-4.318, 10.918, 7.78], [-1.32, 7.142, 9.31], [-6.378, 7.542, 9.366], [-4.139, 5.684, 9.973], [1.727, 7.797, 9.98], [-8.542, 6.104, 10.283], [-2.188, 10.44, 11.185], [2.405, 5.865, 11.332], [-2.474, 6.655, 11.482], [1.316, 1.975, 11.54], [-0.01, 6.123, 11.569], [-4.922, 7.45, 11.657], [-2.159, 4.069, 12.027], [-4.457, 5.275, 12.406], [-5.86, 9.902, 12.497], [1.368, 7.793, 12.607], [0.335, 4.12, 12.683], [-3.431, 8.913, 12.747], [-6.876, 6.218, 12.782], [-1.001, 8.386, 12.748], [-0.522, 0.851, 12.791], [2.014, 5.678, 13.868], [-0.453, 6.284, 13.86], [-1.803, 10.373, 13.916], [-2.914, 6.832, 13.934], [-4.179, 11.074, 13.98], [-5.252, 7.633, 13.992], [1.11, 2.142, 13.97], [-3.744, 3.513, 13.97], [-1.282, 2.809, 14.004], [-4.536, 5.544, 15.118], [1.307, 7.646, 15.107], [-5.946, 9.737, 15.143], [-1.133, 8.304, 15.139], [-2.054, 4.879, 15.124], [0.36, 4.222, 15.136], [-3.53, 8.99, 15.182], [-6.92, 6.266, 15.186], [-0.61, 0.752, 15.185], [-2.817, 6.93, 16.355], [-3.785, 3.519, 16.345], [-0.38, 6.263, 16.303], [-5.233, 7.638, 16.384], [-1.851, 10.368, 16.344], [1.084, 2.153, 16.359], [-4.259, 11.072, 16.387], [-1.35, 2.813, 16.367], [2.044, 5.59, 16.319], [-4.518, 5.57, 17.549], [-1.121, 8.316, 17.537], [-2.084, 4.887, 17.518], [-6.936, 6.268, 17.572], [-3.541, 9.0, 17.582], [-0.621, 0.766, 17.584], [-5.964, 9.7, 17.554], [1.31, 7.632, 17.515], [0.347, 4.203, 17.531], [-1.847, 10.383, 18.756], [-2.824, 6.943, 18.767], [-3.79, 3.514, 18.731], [-4.266, 11.069, 18.782], [-5.237, 7.633, 18.785], [2.045, 5.572, 18.732], [1.075, 2.146, 18.764], [-0.386, 6.258, 18.705], [-1.355, 2.823, 18.75], [-3.542, 9.008, 19.999], [-4.516, 5.569, 19.976], [-1.126, 8.316, 19.912], [-5.961, 9.689, 19.953], [-6.939, 6.274, 19.972], [0.343, 4.198, 19.942], [-0.625, 0.771, 19.979], [-2.089, 4.884, 19.892], [1.314, 7.632, 19.916], [-5.225, 7.622, 21.202], [-1.852, 10.396, 21.161], [-2.832, 6.941, 21.177], [1.077, 2.155, 21.176], [-4.263, 11.085, 21.185], [-1.353, 2.828, 21.154], [2.048, 5.561, 21.123], [-3.801, 3.495, 21.121], [-0.387, 6.257, 21.091]]}, "structure_relaxed_in_r2scan": {"lattice_angstrom": [[4.37, 6.18, 0.0], [-8.74, 6.18, 0.0], [0.948, -0.747, 37.499]], "species": ["Ni", "Ni", "Ni", "Ni", "Ni", "Ni", "Ni", "Ni", "Ni", "Ni", "Ni", "Ni", "Ni", "Ni", "Ni", "Ni", "Ni", "Ni", "Al", "Al", "Al", "Ni", "Ni", "Ni", "Ni", "Sb", "Sb", "Ni", "Ni", "Al", "Ni", "Sb", "Al", "Sb", "Sb", "Al", "Al", "Sb", "Al", "Sb", "Sb", "Sb", "Al", "Al", "Al", "Al", "Al", "Sb", "Sb", "Sb", "Al", "Al", "Al", "Sb", "Sb", "Sb", "Al", "Al", "Al", "Sb", "Sb", "Sb", "Al", "Al", "Al", "Sb", "Sb", "Sb", "Al", "Al", "Al", "Sb", "Sb", "Sb", "Al", "Al", "Al", "Sb", "Sb", "Sb", "Al", "Sb", "Al", "Al", "Sb", "Sb", "Sb", "Sb", "Al", "Sb", "Al", "Sb", "Ni", "Ni", "Ni", "Al", "Al", "Sb", "Ni", "Sb", "Ni", "Ni", "Ni", "Ni", "Al", "Al", "Ni", "Ni", "Ni", "Al", "Ni", "Ni", "Ni", "Ni", "Ni", "Ni", "Ni", "Ni", "Ni", "Ni", "Ni", "Ni", "Ni", "Ni", "Ni", "Ni", "Ni", "Ni", "Ni", "Ni", "Ni", "Ni", "Ni", "Ni", "Ni", "Ni", "Ni", "Ni", "Ni", "Ni", "Ni", "Ni", "Ni", "Ni", "Ni", "Ni", "Ni", "Ni", "Ni", "Ni", "Ni", "Ni", "Ni", "Ni", "Ni", "Ni", "Ni", "Ni", "Ni", "Ni", "Ni", "Ni", "Ni", "Ni", "Ni", "Ni", "Ni", "Ni", "Ni"], "cartesian_positions_angstrom": [[-3.065, 5.629, -15.18], [-2.096, 9.055, -15.158], [0.39, 8.36, -15.149], [1.842, 4.24, -15.094], [-0.607, 4.958, -15.104], [-7.885, 7.047, -15.074], [-1.571, 1.532, -15.069], [-4.499, 9.798, -15.051], [-5.462, 6.275, -15.035], [-1.396, 7.012, -13.99], [1.147, 6.285, -13.939], [-2.786, 11.126, -13.9], [-4.738, 4.127, -13.901], [3.513, 5.689, -13.856], [0.117, 2.951, -13.85], [-3.839, 7.71, -13.816], [-2.313, 3.593, -13.83], [-6.163, 8.417, -13.803], [-3.07, 5.65, -12.83], [-2.206, 9.136, -12.741], [1.786, 4.349, -12.619], [-0.643, 5.057, -12.666], [-4.569, 9.919, -12.595], [-5.406, 5.996, -12.474], [-1.544, 1.605, -12.511], [-7.81, 6.98, -12.422], [0.368, 8.084, -12.465], [-1.692, 7.107, -11.455], [0.207, 2.996, -11.288], [-2.13, 3.684, -11.26], [-2.643, 10.912, -11.21], [-4.304, 7.803, -11.205], [-1.116, 1.282, -10.197], [-4.55, 4.78, -10.153], [-0.222, 5.248, -10.111], [-2.008, 8.946, -9.95], [2.088, 3.016, -9.918], [-4.679, 11.051, -9.783], [-4.394, 6.136, -7.734], [-2.224, 1.626, -7.703], [-6.558, 7.73, -7.643], [-2.215, 7.724, -7.599], [0.006, 6.227, -7.596], [-0.04, 0.078, -7.505], [-2.185, 9.27, -5.463], [-6.555, 9.27, -5.463], [-2.185, 3.09, -5.463], [-4.37, 4.635, -5.463], [-4.37, 10.816, -5.463], [0.0, 4.635, -5.463], [-4.37, 6.18, -3.278], [-4.37, 12.361, -3.278], [0.0, 6.18, -3.278], [-2.185, 7.725, -3.278], [-6.555, 7.725, -3.278], [2.185, 7.725, -3.278], [-2.185, 9.27, -1.092], [-6.555, 9.27, -1.092], [-2.185, 3.09, -1.092], [-4.37, 4.635, -1.092], [-4.37, 10.816, -1.092], [0.0, 4.635, -1.092], [-4.37, 6.18, 1.092], [-8.74, 6.18, 1.092], [0.0, 6.18, 1.092], [-2.185, 7.725, 1.092], [-6.555, 7.725, 1.092], [2.185, 7.725, 1.092], [-2.185, 9.27, 3.278], [-6.555, 9.27, 3.278], [-2.185, 3.09, 3.278], [-4.37, 4.635, 3.278], [-4.37, 10.816, 3.278], [0.0, 4.635, 3.278], [-4.37, 6.18, 5.463], [-8.74, 6.18, 5.463], [0.0, 6.18, 5.463], [-2.185, 7.725, 5.463], [-6.555, 7.725, 5.463], [2.185, 7.725, 5.463], [2.208, 3.259, 7.579], [-4.308, 4.548, 7.57], [-2.133, 3.061, 7.631], [-2.182, 9.282, 7.633], [-0.082, 4.758, 7.762], [-4.334, 10.915, 7.777], [-1.35, 7.205, 9.294], [-6.398, 7.466, 9.32], [-4.154, 5.67, 9.952], [1.61, 7.818, 9.955], [-8.516, 6.029, 10.294], [-2.156, 10.413, 11.131], [2.384, 5.891, 11.282], [-2.47, 6.657, 11.463], [1.328, 1.981, 11.497], [-0.016, 6.102, 11.556], [-4.932, 7.464, 11.623], [-2.156, 4.071, 11.98], [-4.456, 5.285, 12.375], [-5.844, 9.928, 12.415], [1.358, 7.81, 12.599], [0.348, 4.101, 12.667], [-3.428, 8.923, 12.717], [-6.886, 6.219, 12.757], [-0.999, 8.385, 12.718], [-0.535, 0.868, 12.742], [2.029, 5.665, 13.863], [-0.45, 6.269, 13.87], [-1.812, 10.388, 13.916], [-2.905, 6.82, 13.892], [-4.175, 11.073, 13.976], [-5.24, 7.6, 13.976], [1.117, 2.136, 13.953], [-3.744, 3.525, 13.968], [-1.296, 2.821, 13.994], [-4.524, 5.54, 15.133], [1.318, 7.654, 15.104], [-5.938, 9.729, 15.123], [-1.124, 8.316, 15.142], [-2.041, 4.88, 15.148], [0.365, 4.205, 15.13], [-3.53, 8.984, 15.166], [-6.911, 6.271, 15.177], [-0.6, 0.752, 15.173], [-2.81, 6.931, 16.363], [-3.78, 3.527, 16.358], [-0.362, 6.26, 16.312], [-5.232, 7.639, 16.38], [-1.857, 10.357, 16.347], [1.092, 2.152, 16.356], [-4.262, 11.073, 16.383], [-1.34, 2.809, 16.374], [2.057, 5.585, 16.315], [-4.516, 5.565, 17.567], [-1.116, 8.316, 17.563], [-2.086, 4.885, 17.55], [-6.936, 6.265, 17.575], [-3.539, 8.997, 17.583], [-0.619, 0.77, 17.596], [-5.954, 9.7, 17.566], [1.32, 7.633, 17.528], [0.355, 4.197, 17.54], [-1.842, 10.381, 18.771], [-2.819, 6.94, 18.8], [-3.787, 3.509, 18.765], [-4.257, 11.072, 18.788], [-5.228, 7.631, 18.797], [2.045, 5.572, 18.752], [1.078, 2.148, 18.787], [-0.391, 6.258, 18.724], [-1.348, 2.82, 18.781], [-3.543, 9.015, 20.016], [-4.515, 5.564, 20.006], [-1.121, 8.317, 19.947], [-5.964, 9.69, 19.973], [-6.933, 6.274, 19.989], [0.348, 4.202, 19.974], [-0.624, 0.768, 20.009], [-2.089, 4.877, 19.937], [1.314, 7.631, 19.948], [-5.228, 7.621, 21.231], [-1.851, 10.394, 21.191], [-2.836, 6.944, 21.216], [1.077, 2.15, 21.216], [-4.268, 11.087, 21.208], [-1.352, 2.837, 21.198], [2.049, 5.559, 21.167], [-3.801, 3.49, 21.175], [-0.391, 6.263, 21.132]]}}], "notes_on_the_results": {"notes": ["in all of its cells the two crystals have mixed, so the interface isn't abrupt: the barrier there is that of the mixed layer found, and not of the contact's own crystal and face, and the interface energy includes the heat of that reaction, as far as this thin cell and short search let it go", "the search could add or remove atoms at the chemical potentials given, as if from a reservoir, and the interface energy includes what that gained; had the two crystals been their only source, with pure elements left over, the same cells would give 0.35 J/m², or less if those elements reacted in turn", "the learned potential has no spin; in r²SCAN the moments were started parallel, and some may have turned over; no other start was tried, though another order may lie lower, and the real crystal may be antiferromagnetic or nonmagnetic"]}, "run_times": ["structure search with the learned potential PET-MAD, 6 runs (114 to 230 atoms): 625 to 1,544 s each on 16 vCPUs (AMD EPYC).", "r²SCAN relaxation in our DFT code, 3 runs (114 to 169 atoms): 284 to 604 s each on 16 vCPUs (AMD EPYC).", "r²SCAN single point in our DFT code (114 atoms): 4,132 s on 16 vCPUs (AMD EPYC).", "r²SCAN single point in our DFT code (119 atoms): 697 s on 16 vCPUs (AMD EPYC).", "r²SCAN single point in our DFT code (169 atoms): 586 s on 60 vCPUs (Intel Xeon).", "r²SCAN relaxation of the bulk contact, strained and unstrained, in our DFT code, 3 runs (1 atoms): 24 to 46 s each on 4 vCPUs (AMD EPYC, Intel Xeon)."]}